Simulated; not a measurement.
{"material": "amorphous SiO₂/largely crystalline HfO₂ with an oxide layer of 50% B and 50% Dy", "family": "dipole layers between amorphous silica and largely crystalline hafnia", "design": {"dopant": "B", "codopant": "Dy", "share": 50}, "added_cations_1e14_per_cm2": {"B": 3.63, "Dy": 3.63}, "method": "Learned potentials made this structure. NEP89 quenched the two films, and PET-MAD relaxed them, and then, with every mass set to 25 u, melted the middle of the stack at 5000 K, held it at 3200 K for 4.5 ps, cooled it to 1400 K in 9 ps and then to 100 K, and relaxed it. r²SCAN in our DFT code at 500 eV (PAW, Γ point, dipole correction) then relaxed it for up to 12 steps, towards 0.12 eV/Å. Atoms tagged 0 stayed where the potentials put them, and those tagged 2 moved as one body. The undoped stacks' and crystalline oxides' values were calculated beforehand in our DFT code, with the same PAW files. A threshold shift is the vacuum step of a blank, which is the same stack with a layer of HfO₂, less this stack's. The learned potential is poor for open 4f shells, so it melted Y in place of Dy, and only the DFT relaxation tells the two apart. There Dy is trivalent, with its 4f electrons held in the core, so their levels are left out of the gap.", "check_against_measurements": "This method missed its check: for six elements, differences between mean shifts were 0.32 V off, where 0.25 was allowed and predicting no change gives 0.44. That supports a large change's direction, and not its size. The other quantities are unchecked. No measured shift was compared for B. Measured with Dy alone, in other stacks: about −0.25 V from a 1 nm cap, of which an unknown share reached the interface (Van Elshocht et al., Journal of Vacuum Science and Technology B 27, 209, 2009).", "limits": "There is no silicon channel, gate metal or fixed charge, and the layer was put at the interface by hand. The potentials have no explicit long-range electrostatics. PET-MAD's energies favour large dipoles more than r²SCAN's do, so it probably exaggerates differences between layers. The slab's free faces can set its gap. The melt's height is fixed by an assumed volume for each oxide, which the added thickness mostly repeats.", "note": "This is one small glass. Its step scatters from glass to glass by 0.6 to 1.2 V, depending on the layer, so only the mean of many is a prediction. A state's shares are as our DFT code divides it among the atoms, and another division would give other shares.", "caution": "Some of these results are doubtful; see the notes after them.", "zero_of_the_shifts": "The blank only adds HfO₂ to HfO₂, which should shift nothing, yet its vacuum step lies 0.26 ± 0.05 V from that of the stack with no layer, for an unknown cause. So the zero of these shifts is unsure by about that much, and those from the blank were mostly more negative than the measured ones.", "threshold_shift_of_all_cells_V": {"mean": -0.361, "standard_error": 0.077, "cells": 128, "mean_from_the_stack_with_no_layer": -0.097}, "r2SCAN": {"vacuum_step_hafnia_less_silica_eV": -0.966, "slab_gap_eV": 4.182, "highest_filled_state_shares": {"O": 0.96, "Si": 0.0, "Hf": 0.04, "Dy": 0.0, "B": 0.0}, "lowest_empty_state_shares": {"O": 0.39, "Si": 0.0, "Hf": 0.6, "Dy": 0.01, "B": 0.0}, "threshold_shift_V": -0.33, "largest_force_left_eV_per_angstrom": 0.081, "dopants": {"B": {"effective_coordination_number": 2.98, "oxygen_bond_angstrom": 1.369, "share_of_its_oxygens_on_Si": 0.18, "share_of_its_oxygens_on_Hf": 0.64}, "Dy": {"effective_coordination_number": 5.23, "oxygen_bond_angstrom": 2.274, "share_of_its_oxygens_on_Si": 0.21, "share_of_its_oxygens_on_Hf": 0.79}}, "Si_O_Si_bridges": 44, "oxygens_on_one_Si": 8, "O_O_bonds": 0}, "structure_from_the_learned_potentials": {"cell_angstrom": [10.5, 10.5, 29.0], "elements": "O O Si O O O O Si O O O Si O O O Si O Si Si O O O O O O O Si O Si Si O O O Si O O Si O Si O Si O O O O Si O O Si O Si O O O O Si O O Si O O Si Si O O Si Si O Si Si O O O O Hf O O O O O O O O O Hf Hf O Hf Hf O O Hf O Hf O O O Hf O Hf Hf O O O O O O Hf Hf O O O Hf Hf O O Hf O Hf O O Hf O O O Hf O O O O Hf Hf O Hf O O O Hf O O O O Hf Hf O O Dy O B O B O O O O Dy O B Dy B O Dy O O", "tags": "10001001100001100100101100100110101011111001100111110011100001001111001122121112221222121112211211212121222122111212121122221221111222112111212111111111111111111111", "positions_angstrom": [[6.402, 9.131, 9.965], [10.329, 9.98, 5.545], [3.38, 1.358, 6.248], [6.757, 5.049, 8.442], [0.605, 9.204, 10.134], [6.169, 8.656, 5.745], [4.841, 9.188, 7.927], [3.519, 9.069, 12.141], [3.072, 9.485, 15.836], [3.032, 5.545, 5.32], [8.821, 7.913, 5.621], [7.364, 7.682, 6.288], [7.902, 3.769, 6.473], [8.288, 7.415, 10.338], [2.847, 2.275, 10.296], [0.332, 0.782, 6.364], [10.494, 8.426, 7.654], [4.066, 2.119, 9.249], [10.331, 9.633, 8.743], [9.469, 2.91, 8.469], [9.099, 4.89, 10.352], [4.723, 3.605, 9.069], [5.974, 5.382, 10.911], [5.113, 0.91, 9.616], [10.488, 4.592, 6.765], [1.016, 7.548, 5.354], [10.074, 3.737, 9.733], [3.54, 8.05, 5.982], [9.413, 3.357, 6.909], [4.922, 7.356, 14.262], [2.776, 4.431, 12.034], [0.295, 0.471, 7.967], [10.423, 2.6, 10.788], [10.304, 8.426, 6.023], [3.928, 9.369, 10.598], [1.853, 0.997, 5.928], [0.698, 8.441, 11.579], [5.438, 6.08, 13.381], [0.099, 2.493, 12.394], [7.267, 5.12, 15.186], [2.937, 2.852, 11.824], [9.912, 2.078, 6.041], [6.963, 6.157, 5.985], [6.668, 2.976, 10.534], [0.874, 4.596, 9.238], [3.625, 4.202, 6.086], [1.872, 6.428, 7.486], [4.72, 8.448, 13.036], [7.725, 8.519, 9.314], [2.297, 7.901, 11.877], [6.067, 4.273, 9.708], [0.317, 9.225, 12.897], [3.558, 1.579, 7.855], [3.666, 2.724, 5.397], [10.194, 3.924, 13.006], [5.024, 9.787, 9.467], [2.819, 10.195, 13.026], [4.324, 0.111, 5.781], [2.386, 6.914, 6.002], [5.187, 4.408, 6.454], [7.48, 7.823, 7.888], [9.024, 6.275, 11.18], [4.714, 9.126, 6.326], [2.556, 3.998, 7.31], [0.003, 6.912, 11.51], [6.508, 5.344, 12.467], [6.087, 2.552, 12.013], [1.69, 2.168, 12.662], [6.7, 4.818, 6.831], [1.29, 4.928, 7.722], [8.071, 5.937, 12.51], [8.769, 9.743, 9.141], [6.458, 5.753, 23.616], [1.207, 8.507, 21.855], [1.43, 3.088, 19.534], [1.199, 5.779, 21.664], [3.02, 4.318, 19.913], [8.16, 0.611, 17.302], [6.332, 4.55, 20.062], [4.711, 8.509, 21.843], [4.71, 0.534, 21.658], [6.458, 0.503, 23.611], [4.597, 2.312, 16.742], [2.955, 5.754, 23.609], [9.96, 9.627, 22.152], [8.206, 1.79, 23.248], [1.658, 5.873, 16.831], [8.206, 7.038, 23.245], [2.476, 7.737, 16.771], [1.433, 9.025, 17.928], [10.118, 0.289, 14.962], [4.707, 1.791, 23.242], [4.706, 3.257, 21.853], [4.764, 8.919, 19.337], [5.973, 7.256, 19.815], [9.957, 8.191, 23.68], [1.25, 3.672, 17.717], [8.34, 0.606, 19.284], [6.455, 8.194, 23.667], [4.773, 5.589, 19.34], [4.707, 7.044, 23.237], [6.764, 1.191, 12.513], [6.455, 2.944, 23.676], [10.335, 1.319, 18.931], [1.203, 3.254, 21.852], [9.954, 5.75, 23.616], [8.213, 8.504, 21.855], [7.405, 6.25, 16.875], [9.952, 4.373, 22.145], [9.954, 2.942, 23.673], [8.419, 6.176, 18.778], [10.114, 3.983, 20.016], [8.194, 4.147, 19.35], [2.954, 4.375, 22.145], [5.982, 7.778, 15.413], [2.961, 8.193, 23.666], [1.521, 10.019, 14.576], [9.961, 0.501, 23.624], [9.19, 4.677, 14.604], [7.479, 8.248, 17.706], [2.955, 2.943, 23.672], [2.96, 9.626, 22.141], [8.213, 0.528, 21.667], [4.708, 5.778, 21.66], [9.694, 9.406, 19.938], [1.206, 1.79, 23.244], [2.962, 0.502, 23.609], [9.269, 6.709, 15.892], [7.528, 2.287, 19.425], [6.735, 9.687, 19.931], [3.387, 0.891, 17.038], [6.457, 4.375, 22.147], [8.204, 3.25, 21.852], [1.204, 7.04, 23.244], [2.373, 1.339, 18.803], [8.017, 10.399, 14.037], [8.205, 5.778, 21.663], [7.908, 7.855, 19.636], [0.78, 8.155, 15.454], [2.999, 9.537, 20.063], [1.203, 0.532, 21.663], [0.264, 4.172, 15.781], [6.464, 9.626, 22.142], [1.139, 10.195, 19.403], [8.1, 4.098, 17.395], [4.482, 2.446, 12.212], [2.039, 6.009, 13.16], [3.796, 7.36, 18.381], [6.936, 0.758, 13.794], [6.588, 3.787, 12.971], [9.286, 0.471, 13.903], [9.627, 1.28, 12.856], [6.182, 1.063, 14.868], [8.633, 2.8, 15.128], [3.422, 6.914, 14.796], [6.563, 3.115, 16.029], [5.685, 5.42, 17.586], [10.381, 7.117, 15.197], [10.131, 1.963, 16.497], [1.082, 4.662, 16.767], [4.919, 10.046, 17.716], [6.725, 9.784, 16.272], [1.747, 1.182, 15.861], [0.146, 6.285, 14.134]]}, "structure_after_r2SCAN": {"cell_angstrom": [10.5, 10.5, 29.0], "elements": "O O Si O O O O Si O O O Si O O O Si O Si Si O O O O O O O Si O Si Si O O O Si O O Si O Si O Si O O O O Si O O Si O Si O O O O Si O O Si O O Si Si O O Si Si O Si Si O O O O Hf O O O O O O O O O Hf Hf O Hf Hf O O Hf O Hf O O O Hf O Hf Hf O O O O O O Hf Hf O O O Hf Hf O O Hf O Hf O O Hf O O O Hf O O O O Hf Hf O Hf O O O Hf O O O O Hf Hf O O Dy O B O B O O O O Dy O B Dy B O Dy O O", "tags": "10001001100001100100101100100110101011111001100111110011100001001111001122121112221222121112211211212121222122111212121122221221111222112111212111111111111111111111", "positions_angstrom": [[6.414, 9.138, 9.966], [10.329, 9.98, 5.545], [3.38, 1.358, 6.248], [6.757, 5.049, 8.442], [0.674, 9.205, 10.087], [6.169, 8.656, 5.745], [4.841, 9.188, 7.927], [3.589, 9.04, 12.032], [3.269, 9.551, 15.672], [3.032, 5.545, 5.32], [8.821, 7.913, 5.621], [7.364, 7.682, 6.288], [7.902, 3.769, 6.473], [8.228, 7.358, 10.314], [2.89, 2.233, 10.304], [0.332, 0.782, 6.364], [10.494, 8.426, 7.654], [4.09, 2.109, 9.241], [10.331, 9.633, 8.743], [9.469, 2.91, 8.469], [9.125, 4.857, 10.303], [4.723, 3.605, 9.069], [6.026, 5.344, 10.921], [5.164, 0.917, 9.578], [10.488, 4.592, 6.765], [1.016, 7.548, 5.354], [10.121, 3.717, 9.712], [3.54, 8.05, 5.982], [9.413, 3.357, 6.909], [5.14, 7.423, 14.141], [2.941, 4.34, 12.082], [0.295, 0.471, 7.967], [10.546, 2.542, 10.69], [10.304, 8.426, 6.023], [3.917, 9.35, 10.486], [1.853, 0.997, 5.928], [0.757, 8.412, 11.52], [5.506, 6.06, 13.321], [0.191, 2.452, 12.292], [7.454, 5.193, 14.947], [3.03, 2.762, 11.842], [9.912, 2.078, 6.041], [6.963, 6.157, 5.985], [6.706, 2.958, 10.482], [0.909, 4.597, 9.239], [3.625, 4.202, 6.086], [1.872, 6.428, 7.486], [4.838, 8.43, 12.87], [7.727, 8.506, 9.319], [2.364, 7.864, 11.839], [6.08, 4.262, 9.699], [0.401, 9.248, 12.814], [3.558, 1.579, 7.855], [3.666, 2.724, 5.397], [10.284, 3.906, 12.827], [5.056, 9.8, 9.433], [2.948, 10.201, 12.9], [4.324, 0.111, 5.781], [2.386, 6.914, 6.002], [5.187, 4.408, 6.454], [7.48, 7.823, 7.888], [9.063, 6.256, 11.107], [4.714, 9.126, 6.326], [2.556, 3.998, 7.31], [0.01, 6.94, 11.381], [6.602, 5.281, 12.465], [6.151, 2.482, 11.949], [1.755, 2.097, 12.653], [6.7, 4.818, 6.831], [1.29, 4.928, 7.722], [8.167, 5.866, 12.462], [8.781, 9.723, 9.17], [6.756, 5.888, 23.347], [1.506, 8.642, 21.587], [1.716, 3.194, 19.296], [1.498, 5.914, 21.395], [3.31, 4.435, 19.662], [8.439, 0.694, 17.091], [6.633, 4.681, 19.798], [5.01, 8.644, 21.575], [5.009, 0.669, 21.39], [6.757, 0.638, 23.343], [4.769, 2.436, 16.458], [3.254, 5.89, 23.341], [10.259, 9.762, 21.884], [8.505, 1.925, 22.98], [1.874, 5.936, 16.584], [8.505, 7.174, 22.977], [2.7, 7.806, 16.62], [1.633, 9.086, 17.742], [10.267, 0.322, 14.832], [5.006, 1.927, 22.974], [5.005, 3.393, 21.584], [5.06, 9.036, 19.101], [6.273, 7.375, 19.565], [10.256, 8.327, 23.412], [1.542, 3.741, 17.476], [8.62, 0.729, 19.064], [6.754, 8.329, 23.399], [5.053, 5.703, 19.098], [5.006, 7.179, 22.968], [6.911, 1.13, 12.351], [6.754, 3.079, 23.408], [10.603, 1.439, 18.709], [1.502, 3.39, 21.584], [10.253, 5.885, 23.347], [8.512, 8.639, 21.586], [7.65, 6.349, 16.636], [10.251, 4.509, 21.877], [10.253, 3.077, 23.404], [8.699, 6.287, 18.525], [10.406, 4.109, 19.746], [8.485, 4.268, 19.079], [3.253, 4.51, 21.877], [6.271, 7.873, 15.19], [3.26, 8.329, 23.398], [1.668, 10.07, 14.446], [10.26, 0.637, 23.356], [9.389, 4.716, 14.422], [7.744, 8.335, 17.47], [3.254, 3.078, 23.404], [3.259, 9.762, 21.873], [8.512, 0.663, 21.399], [5.007, 5.914, 21.391], [9.975, 9.523, 19.695], [1.504, 1.926, 22.976], [3.261, 0.638, 23.341], [9.492, 6.777, 15.645], [7.81, 2.416, 19.139], [7.028, 9.811, 19.673], [3.626, 0.982, 16.808], [6.756, 4.51, 21.878], [8.503, 3.386, 21.584], [1.503, 7.176, 22.976], [2.647, 1.444, 18.572], [8.159, 10.351, 13.912], [8.504, 5.913, 21.395], [8.207, 7.956, 19.392], [1.014, 8.187, 15.257], [3.294, 9.662, 19.799], [1.502, 0.667, 21.395], [0.499, 4.205, 15.563], [6.763, 9.762, 21.873], [1.416, 10.312, 19.175], [8.367, 4.226, 17.123], [4.563, 2.289, 12.192], [2.4, 6.008, 13.192], [4.063, 7.468, 18.181], [7.106, 0.747, 13.639], [6.608, 3.712, 12.95], [9.426, 0.436, 13.772], [9.702, 1.251, 12.721], [6.387, 1.134, 14.706], [8.824, 2.846, 14.934], [3.682, 7.004, 14.774], [6.766, 3.217, 15.787], [5.933, 5.514, 17.334], [10.626, 7.151, 14.974], [10.348, 2.029, 16.322], [1.322, 4.713, 16.533], [5.189, 10.165, 17.48], [6.993, 9.876, 16.087], [1.924, 1.23, 15.706], [0.414, 6.301, 13.931]]}, "notes_on_the_results": {"known_limit": "Where our DFT code holds a lanthanide's 4f shell in the core, it uses pslibrary's PAW files with an added f projector. That projector was set by agreement with VASP, so a repeat in VASP isn't wholly independent. "}, "run_times": ["melt and quench of 2 cells with the learned potential PET-MAD, 64 runs (164 atoms): 2,063 to 5,415 s each on 4 vCPUs (AMD EPYC, Intel Xeon).", "r²SCAN relaxation in our DFT code, 128 runs (164 atoms): 121 to 945 s each on 16 vCPUs (AMD EPYC, Intel Xeon).", "HSE06 single point in our DFT code, 4 runs (164 atoms): 488 to 1,310 s each on 16 vCPUs (AMD EPYC, Intel Xeon)."]}